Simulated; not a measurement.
{"formula": "Ca2HfS4", "space_group": "Pbam", "property": "band gap under pressure", "method": {"name": "r²SCAN, from cells of slightly less and more volume with the shape and atoms relaxed, at 0 K", "program": "dft", "known_error": "In our tests of r²SCAN on nine mostly stiff crystals without moments, the gap's dE/d ln V was on average 1.0 eV from the measured one and its dE/dP 7 meV per GPa, though a soft crystal's error per GPa can be many times that."}, "notes": ["The slopes leave out spin–orbit coupling, which can change them.", "The remaining notes are on the crystal's structure and ground state.", "The gap in r²SCAN is typically 20 to 30% too narrow, by our tests."], "caution": "The crystal's structure or ground state is in some doubt; see the notes after the results.", "structure": {"cell": {"a": 6.993, "b": 11.729, "c": 3.864}, "sites": [["Ca", "4g", 0.0939, 0.3171, 0], ["Hf", "2b", 0, 0, 0.5], ["S", "4g", 0.2357, 0.0458, 0], ["S", "4h", 0.1208, 0.7979, 0.5]], "relaxed_in": "r²SCAN", "starting_structure": "a calculated one from the Alexandria database"}, "values": {"gap_slope_with_pressure_meV_per_GPa": -44.4, "gap_slope_with_log_volume_eV": 2.8, "least_direct_gap_slope_with_log_volume_eV": 2.8, "hydrostatic_bulk_modulus_GPa": 63.1}, "ground_state": {"method": "r²SCAN", "program": "dft", "energy_above_hull_meV_per_atom": 24, "band_gap_eV": 1.79, "band_gap_with_spin_orbit_eV": 1.78, "magnetic_order": "none"}, "notes_on_the_results": {"notes": ["With 2% less and more volume (steps of 0.02 in ln V), and the shape and atoms relaxed, the pressure changes by +1.32 and −1.20 GPa, which is a bulk modulus of 63.1 GPa. Each 1% of volume changes a by 0.29%, b by 0.46% and c by 0.25%.", "The r²SCAN gap changes by −56 meV when squeezed and by +56 meV when stretched, so dE/d ln V is 2.80 eV and dE/dP is −44.4 meV per GPa.", "The gap stays direct, so the least direct gap has nearly the same slope.", "The remaining notes are on the crystal's structure and ground state.", "Another structure of this formula, one built by analogy with a form of Sc₂HfS₄, in space group Cmmm, lies 20 meV per atom below the crystal."]}, "run_times": {"this_property": ["r²SCAN relaxation in a fixed cell, 8 runs (14 atoms, 120 k-points): from 9 s (1 step) to 20 s (4 steps) on 16 vCPUs, summing to 1.9 min.", "r²SCAN single point with band energies, 3 runs (14 atoms, 30 k-points, bands at 39 k-points): 37 to 47 s each on 4 vCPUs (Intel Xeon), summing to 2.0 min.", "Together these used 38 vCPU-minutes."]}}